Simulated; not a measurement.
{"material": "A monolayer of GeS, of SnS's type, at +4% strain along x (with y held)", "series": ["A monolayer of GeS: the strain along x (with y held) changes"], "method": "Plane-wave PAW DFT in VASP, with static nuclei and a dipole correction, for a free-standing layer. It's relaxed in r²SCAN+rVV10 at 600 eV and 10×10 k-points, and everything is relaxed again in each of r²SCAN, PBEsol and LDA. In PBEsol, in which some of its forms have small gaps, the energies of its path and forms are instead from single points on those structures, with 20×20 k-points. The strain is from each method's own relaxed lattice (positive is tensile), and is held. No larger cell was tried, so an antipolar or other form could lie lower. HSE06 gives single points on the r²SCAN+rVV10 structures, at 350 eV and 8×8 k-points. Levels are generalised Kohn–Sham ones, on the mesh and the lines of symmetry, or for HSE06 on its mesh and at the main method's edges and valleys. Spin–orbit coupling is left out unless it's named, and starts with spin were tried in r²SCAN+rVV10. The layer's type of structure is assumed, and it may never have been made in that form. The polar form is tested by shaking it and relaxing it again without symmetry, in one cell. A reversal is the same in every cell, on the polar form's lattice. Its path is a climbing-image elastic band without symmetry, by way of the lowest of several forms that lie midway between the polarities. Any other of those that lies under that band's top gets a band too, and the lowest top, to within 1%, is the barrier. It's tested for a lower way beside it, by its curvatures or, if it's a midway form, by a shake. HSE06's barrier is only the highest of its energies at the summits and wells of r²SCAN+rVV10's path, and not its own saddle's. Real layers switch by nuclei and moving walls, so the barrier gives no coercive field or Curie temperature. The FFT grids are set by hand, so that compared runs share them, and VASP warns wherever one is under its accurate size.", "definitions": "The layer has two puckered planes, in a rectangular cell of 4 atoms. Its polar shift is the metals' along x (armchair), against the chalcogens that they face across the layer. The polarisation is the dipole per area, from Berry phases on the straight way from no shift, and the effective charge is a metal's share of that dipole over the shift. The barrier is the top of the path over the polar form, with that form's lattice held.", "known_errors": ["Against measurements, r²SCAN+rVV10's mean absolute error, as a share of their mean, is 0.4% for lattice constants (16 values; 8% in changes between like cases, with 15 of 16 the right way; mark met); 21% for polar displacements in the types of NbOI₂ and CuInP₂S₆ (8 values, mostly too low; 33% in changes between like cases, with 5 of 5 the right way; mark missed); 5% for the metals' pairing in NbOI₂'s type (3 values, mostly too high; 16% in changes between like cases, with 3 of 3 the right way; mark met); and it's right on whether one cell is polar, antipolar or centred for 17 of 17 compounds (mark met). The marks are our own, and were set beforehand. Nearly all those measurements are of bulk crystals, and some at room temperature. They don't include the lattices of SnS, SnSe, GeS or GeSe, on which the methods differ far more.", "Polarisations and barriers weren't checked against measurements. In an early sample of these monolayers, r²SCAN+rVV10's barriers differ from the RPA's by 4.6% (4 cases, mostly above, and 8% at worst). A barrier depends steeply on the lattice. Repeats with other shakes and four times the search found no lower form, and moved the relaxed barriers by up to 0.2 meV a cell in SnS, GeSe and In₂Se₃, and 2.5 meV (0.9%) in CuInP₂S₆.", "In an early sample, Quantum ESPRESSO differs from VASP by 0.1% (2 cases, mostly below, and 0.8% at worst) in the polarisation, and 3.0% (2 cases, and 47% at worst) in the barrier. Each such percentage is the sum of the differences' sizes over the sum of the values'. A later case can differ by more than the sample's worst.", "Band edges and gaps weren't checked against measurements. These methods' gaps, HSE06's included, are usually under a free layer's quasiparticle gap."], "verdict": {"r²SCAN+rVV10": "The polar form is a local minimum.", "r²SCAN": "The polar form is a local minimum.", "PBEsol": "The polar form is a local minimum.", "LDA": "The polar form is a local minimum.", "methods_agree_on_whether_it_has_a_stable_polar_form": "yes"}, "form_relaxed_from_a_polar_start": {"r²SCAN+rVV10": {"lattice_A": [4.78, 3.535], "thickness_A": 2.59, "polar_shift_A": 0.782}, "r²SCAN": {"lattice_A": [4.878, 3.535], "thickness_A": 2.59, "polar_shift_A": 0.836}, "PBEsol": {"lattice_A": [4.193, 3.736], "thickness_A": 2.45, "polar_shift_A": 0.446}, "LDA": {"lattice_A": [4.123, 3.715], "thickness_A": 2.44, "polar_shift_A": 0.417}, "r²SCAN+rVV10_bonds_A": ["Ge: 3 S at 2.41, 2 S at 3.64"], "tension_along_x_and_y_N_per_m": {"r²SCAN+rVV10": [0.66, 0.64], "r²SCAN": [0.6, 0.54], "PBEsol": [0.8, 0.98], "LDA": [0.96, 1.09]}, "polarisation_pC_per_m": {"r²SCAN+rVV10": 562.0, "r²SCAN": 569.0, "PBEsol": 413.0, "LDA": 408.0, "HSE06": 559.0}, "effective_charge_e": {"r²SCAN+rVV10": 3.8, "r²SCAN": 3.7, "PBEsol": 4.5, "LDA": 4.7, "HSE06": 3.8}, "gap_eV": {"r²SCAN+rVV10": 2.066, "r²SCAN": 2.132, "PBEsol": 1.457, "PBEsol with spin–orbit coupling": 1.425, "LDA": 1.349, "HSE06": 2.503}, "valence_and_conduction_edges_against_the_vacuum_above_eV": {"r²SCAN+rVV10": [-5.417, -3.351], "r²SCAN": [-5.424, -3.292], "PBEsol": [-4.876, -3.419], "PBEsol with spin–orbit coupling": [-4.876, -3.451], "LDA": [-4.952, -3.603], "HSE06": [-5.637, -3.135]}, "their_places": {"r²SCAN+rVV10": ["Γ", "0.74 of the way from Γ to Y"], "PBEsol with spin–orbit coupling": ["0.74 of the way from Γ to X", "0.80 of the way from Γ to Y"], "HSE06": ["Γ", "0.75 of the way from Γ to Y"]}}, "other_forms'_energies_on_that_lattice_meV_per_cell": {"with no polar shift": {"r²SCAN+rVV10": 1106.43, "r²SCAN": 1244.11, "PBEsol": 209.14, "LDA": 180.32, "HSE06": 1060.03}, "with the shift turned along y": {"r²SCAN+rVV10": 1057.91, "r²SCAN": 1174.24, "PBEsol": 198.15, "LDA": 169.23}, "with the cell's two metals shifted opposite ways": {"r²SCAN+rVV10": 255.87, "r²SCAN": 248.07, "PBEsol": 138.09, "LDA": 138.43}, "relaxed from a start with the two planes slid opposite ways, and the metals close together between the chalcogens": {"r²SCAN+rVV10": 80.09, "r²SCAN": 99.44, "PBEsol": 2.37, "LDA": 48.78}}, "reversal_with_the_lattice_held": {"barrier_meV_per_cell": {"r²SCAN+rVV10": 740.91, "r²SCAN": 822.76, "PBEsol": 166.29, "LDA": 151.71, "HSE06": 719.04}, "methods_agree_that_the_top_is_above_the_polar_form": "yes", "route": {"r²SCAN+rVV10": "By the form with the cell's two metals shifted opposite ways, with a top on each side of that.", "r²SCAN": "By the form with the cell's two metals shifted opposite ways, with a top on each side of that.", "PBEsol": "By the form with the cell's two metals shifted opposite ways, with a top on each side of that.", "LDA": "By the form with the cell's two metals shifted opposite ways, with a top on each side of that."}, "r²SCAN+rVV10_path": {"note": "The second half is the first one's image.", "distance_over_all_atoms_A": [0.0, 0.22, 0.49, 0.82, 1.38, 1.79], "energy_meV_per_cell": [0.0, 87.7, 436.3, 740.9, 299.8, 255.9], "polar_shift_A": [0.78, 0.69, 0.53, 0.29, 0.02, 0.0], "bonds_at_the_top_A": ["Ge: 1 S at 2.32, 1 S at 2.65, 1 S at 2.78, 1 S at 3.23, 1 S at 3.33", "Ge: 1 S at 2.34, 1 S at 2.47, 1 S at 2.48, 2 S at 3.53"], "largest_force_left_at_the_top_eV_per_A": 0.01}}, "r²SCAN+rVV10_structure_relaxed_from_a_polar_start": {"cell_A": [[4.7798, 0.0, 0.0], [0.0, 3.5349, 0.0], [0.0, 0.0, 17.0]], "fractional_positions": {"Ge": "0.1272 0.0000 0.5762; 0.6272 0.5000 0.4238", "S": "0.4637 0.5000 0.5579; 0.9637 0.0000 0.4421"}}, "run_times": ["r²SCAN+rVV10 relaxation in VASP (4 atoms): 582 s on 32 vCPUs (AMD EPYC).", "r²SCAN+rVV10 relaxation in VASP, 8 runs (4 atoms): 236 to 1,148 s each on 16 vCPUs (AMD EPYC, Intel Xeon).", "r²SCAN+rVV10 single point and bands in VASP (4 atoms): 165 s on 32 vCPUs (AMD EPYC).", "r²SCAN+rVV10 elastic band in VASP, 2 runs (4 atoms): 1,483 to 2,029 s each on 32 vCPUs (AMD EPYC).", "r²SCAN+rVV10 Berry phases in VASP (4 atoms): 450 s on 32 vCPUs (AMD EPYC).", "r²SCAN relaxation in VASP, 8 runs (4 atoms): 331 to 818 s each on 16 vCPUs (AMD EPYC, Intel Xeon).", "r²SCAN single point and bands in VASP (4 atoms): 161 s on 32 vCPUs (AMD EPYC).", "r²SCAN elastic band in VASP, 2 runs (4 atoms): 1,294 to 1,913 s each on 32 vCPUs (AMD EPYC).", "r²SCAN Berry phases in VASP (4 atoms): 413 s on 32 vCPUs (AMD EPYC).", "PBEsol relaxation in VASP, 6 runs (4 atoms): 183 to 556 s each on 8 vCPUs (AMD EPYC, Intel Xeon).", "PBEsol single point and bands in VASP (4 atoms): 100 s on 16 vCPUs (AMD EPYC).", "PBEsol single point and bands with spin–orbit coupling in VASP (4 atoms): 398 s on 32 vCPUs (AMD EPYC).", "PBEsol relaxation in VASP, 2 runs (4 atoms): 378 to 450 s each on 16 vCPUs (AMD EPYC).", "PBEsol elastic band in VASP (4 atoms): 1,019 s on 32 vCPUs (AMD EPYC).", "PBEsol Berry phases in VASP (4 atoms): 273 s on 16 vCPUs (AMD EPYC).", "PBEsol single points in VASP, 5 runs (4 atoms): 89 to 147 s each on 16 vCPUs (AMD EPYC).", "PBEsol single points in VASP, 5 runs (4 atoms): 57 to 190 s each on 32 vCPUs (AMD EPYC, Intel Xeon).", "LDA relaxation in VASP, 6 runs (4 atoms): 142 to 351 s each on 8 vCPUs (AMD EPYC, Intel Xeon).", "LDA single point and bands in VASP (4 atoms): 86 s on 16 vCPUs (AMD EPYC).", "LDA relaxation in VASP, 2 runs (4 atoms): 247 to 281 s each on 16 vCPUs (AMD EPYC, Intel Xeon).", "LDA elastic band in VASP (4 atoms): 1,865 s on 32 vCPUs (AMD EPYC).", "LDA Berry phases in VASP (4 atoms): 343 s on 16 vCPUs (AMD EPYC).", "HSE06 single point in VASP, 4 runs (4 atoms): 455 to 1,541 s each on 32 vCPUs (AMD EPYC, Intel Xeon).", "r²SCAN+rVV10 single points with spin in VASP, 2 runs (4 atoms): 587 to 999 s each on 16 vCPUs (AMD EPYC, Intel Xeon).", "HSE06 Berry phases in VASP (4 atoms): 986 s on 16 vCPUs (AMD EPYC)."]}